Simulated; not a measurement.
{"formula": "Hf2Zr4Sn3C3", "space_group": "C2/c", "property": "plasma frequency and Fermi velocity", "method": {"name": "r²SCAN", "program": "The DFT code and BoltzTraP2 26.3.1", "known_error": "In our tests on 28 metals, its plasma frequencies missed the measured ones by 13% in the median and were mostly too high, most of all in the magnets Fe and FeSn, at 1.7 and 2.6 times the measured."}, "notes": ["The sums over the Fermi surface are at 300 K, without spin–orbit coupling. The plasma frequency is Drude's, unscreened. All electrons are taken to have one mean free path λ, which isn't calculated. Correlations that make electrons heavier are left out."], "caution": "Some of these results are doubtful; see the notes after them.", "structure": {"cell": {"a": 10.085, "b": 5.823, "c": 14.954, "beta": 102.99}, "sites": [["Hf", "8f", 0.0562, 0.0839, 0.9168], ["Zr", "8f", 0.112, 0.4178, 0.086], ["Zr", "8f", 0.2207, 0.416, 0.414], ["Sn", "4e", 0, 0.5911, 0.25], ["Sn", "8f", 0.1629, 0.0795, 0.2497], ["C", "4c", 0.25, 0.25, 0], ["C", "8f", 0.0821, 0.2465, 0.5]], "relaxed_in": "r²SCAN", "starting_structure": "a calculated one from the Open Quantum Materials Database"}, "values": {"plasma_frequency_eV": 4.2, "rms_fermi_velocity_1e5_m_per_s": 5.7, "resistivity_times_mean_free_path_1e-16_ohm_m2": 17.6, "lowest_plasma_frequency_eV": 3.17, "highest_plasma_frequency_eV": 4.65, "resistivity_times_mean_free_path_along_best_axis_1e-16_ohm_m2": 15.2, "resistivity_times_mean_free_path_along_worst_axis_1e-16_ohm_m2": 25.7}, "ground_state": {"method": "r²SCAN", "program": "dft", "energy_above_hull_meV_per_atom": 5, "magnetic_order": "none"}, "notes_on_the_results": {"notes": ["The plasma frequency is 4.65 eV along b, 4.60 along a and 3.17 normal to the ab plane, with a root mean square of 4.20. On their own k-mesh, these sums have 0.37 states per eV and atom at the Fermi level.", "The resistivity times λ is 15.2 × 10⁻¹⁶ Ω m² along b, 15.3 along a and 25.7 normal to the ab plane, with a harmonic mean of 17.6.", "These figures aren't quite converged: between the two densest k-meshes that were used, the lowest, the middle and the highest plasma frequency differ by 0.16, 0.22 and 0.25 eV, and their root mean square by 5%.", "A check of the slopes at some points suggests that the interpolation makes the plasma frequency about 4% too low."]}, "run_times": {"this_property": ["r²SCAN single point with band energies, 22 runs (24 atoms, 120 k-points): from 40 s (bands at 57 k-points) to 5.3 min (bands at 931 k-points) on 16 vCPUs, summing to 71 min.", "BoltzTraP2, band interpolation and Boltzmann transport, 5 runs (24 atoms, 9 bands): from 5 s (57 irreducible k-points) to 64 s (2,736 irreducible k-points) on 4 vCPUs (AMD EPYC), summing to 98 s.", "BoltzTraP2, band interpolation and Boltzmann transport (24 atoms, 9 bands, 8,382 irreducible k-points): 2.7 min on 32 vCPUs (Intel Xeon).", "Together these used 20 vCPU-hours."]}}